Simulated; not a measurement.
{"material": "amorphous Ga₁O₁.₂₉N₀.₁₄ on monolayer WS₂", "family": "amorphous insulators on monolayer channels", "design": {"channel": "WS2", "host": "Ga", "guest": null, "share": 0.3, "nitrogen": 0.1}, "what": "one periodic stack of amorphous Ga₁O₁.₂₉N₀.₁₄ and monolayer WS₂, with two interfaces", "formula": "Ga57W12H8N9O76S24", "method": "A stack is periodic, with one perfect trigonal prismatic sheet of 12 formula units between the two faces of a film of the insulator. The film was melted and quenched alone by the learned potential PET-MAD, with every mass set to 25 u, and four hydrogens on each face, which extra anions balance (two H₂O in an oxide). Restraints kept it within 21 Å, the anions apart, and each hydrogen on an anion near its face. That potential, with D3's dispersion, laid the sheet on the film and set the stack's height. Then r²SCAN+rVV10 relaxed its atoms for up to about eight steps at Γ, and r²SCAN at one other k-point lined up the sheet and the film's middle by the potentials at their atoms. The insulator's edges are medians over 6 cells of the glass alone, which PET-MAD quenched and r²SCAN relaxed. They are from PBE0 with 1/ε∞ of exact exchange, in one snapshot of PET-MAD's zero-point and 300 K vibrations. The sheet is cut from the 2H crystal, as r²SCAN+rVV10 relaxes that. Its edges are the free sheet's in HSE06, each moved as spin–orbit coupling moves r²SCAN's. The code is our DFT code, but for the crystal, the spin–orbit shifts and the glass's ε∞, which are VASP's.", "check_against_measurements": {"summary": "This method failed its check, against 20 barriers for holes by photoemission on MoS₂ and WS₂ of one or more layers. A change of insulator was 1.31 eV off (root mean square), where 0.5 was allowed and predicting no change gives 1.28. The values were 1.0 eV off, and the worst, one each of TiO₂ and ZnO, 2.5 eV. Three changes of channel on silica were 0.95 eV off, against 0.57. Six conduction edges by internal photoemission were from 0.4 eV too low to 1.4 eV too high. These figures are from before hydrogen was tethered to the anions in the melt. The channel's gap, which the barrier for electrons subtracts, is unchecked, as are the density, the permittivity and the bonds.", "properties": {}}, "caveats": ["The barriers rest on the dipoles of the film's faces, which the potential and the assumed amount of hydrogen set, and the standard errors leave that out. The potential feels no long-range field, and nothing keeps a film unpolarised. So a stack's barriers are for the film's middle, between faces whose own can differ by 2 eV. An insulator that is grown on a sheet may meet it quite differently, and its screening of the sheet's gap isn't included.", "A stack has a gap if r²SCAN gives it over 0.3 eV at its one k-point. The others are averaged in, and the mean is unsound if they are the majority.", "By our own rule, a cell is partly crystallised if its cations' strongest Bragg peak is over half a perfect crystal's. Glassy ones have 0.15 to 0.4 of it, and some lie between.", "The hybrid's gaps of these glasses can miss those of real films by about 2 eV either way. Silica's is 9.9 eV against a measured 8.9 (Afanas'ev and Stesmans, 2000).", "The quick quench leaves defects in some films, such as molecules of water, or silicon with under four anions."], "this_stack": {"electron_barrier_ev": 0.438, "hole_barrier_ev": 1.761, "r2scan_gap_at_one_k_point_ev": 2.345}, "mean_of_all_stacks": {"electron_barrier_ev": -0.213, "hole_barrier_ev": 2.412, "percent_with_a_gap": 93.75}, "partly_crystallised": false, "strongest_bragg_peak_of_the_cations": 0.3, "closest_pair_across_without_hydrogen": {"atoms": "S–O", "angstrom": 2.89}, "hydrogens_on_no_anion": 0, "oxygens_with_two_or_more_hydrogens": 0, "quench_ps": 15.0, "structure_from_learned_potential": {"lattice_angstrom": [[10.97, 0.0, 0.0], [-5.485, 9.5, 0.0], [0.0, 0.0, 24.631]], "sites_fractional": [["W", 0.1734, 0.6227, 0.0656], ["S", 0.8396, 0.2897, 0.0016], ["S", 0.841, 0.2884, 0.1287], ["W", 0.3394, 0.9555, 0.0663], ["S", 0.0069, 0.6231, 0.0022], ["S", 0.0078, 0.6229, 0.1296], ["W", 0.175, 0.1223, 0.0645], ["S", 0.8412, 0.7873, 0.0024], ["S", 0.8424, 0.7918, 0.13], ["W", 0.3415, 0.4561, 0.0653], ["S", 0.0077, 0.1223, 0.0008], ["S", 0.0071, 0.1207, 0.1264], ["W", 0.507, 0.7887, 0.0657], ["S", 0.1754, 0.4574, 0.0017], ["S", 0.1737, 0.4557, 0.1282], ["W", 0.5072, 0.2892, 0.066], ["S", 0.1732, 0.954, 0.0019], ["S", 0.1736, 0.9573, 0.1295], ["W", 0.676, 0.6236, 0.0673], ["S", 0.3427, 0.2901, 0.0014], ["S", 0.3398, 0.2894, 0.1288], ["W", 0.8406, 0.9546, 0.0644], ["S", 0.5116, 0.6232, 0.0041], ["S", 0.5068, 0.6231, 0.1297], ["W", 0.6739, 0.1227, 0.0654], ["S", 0.3399, 0.789, 0.0027], ["S", 0.3406, 0.7894, 0.1293], ["W", 0.8414, 0.4563, 0.0661], ["S", 0.5053, 0.1208, 0.0032], ["S", 0.5079, 0.1231, 0.1294], ["W", 0.0075, 0.7894, 0.0663], ["S", 0.6747, 0.4572, 0.0032], ["S", 0.6742, 0.4552, 0.13], ["W", 0.0072, 0.2891, 0.0643], ["S", 0.6726, 0.9552, 0.0015], ["S", 0.6747, 0.9554, 0.1277], ["O", 0.2765, 0.8507, 0.5249], ["O", 0.1548, 0.8594, 0.6579], ["O", 0.9964, 0.9604, 0.2537], ["Ga", 0.1877, 0.4112, 0.2735], ["Ga", 0.4031, 0.1762, 0.3569], ["O", 0.5237, 0.3706, 0.6716], ["O", 0.0844, 0.5461, 0.4716], ["O", 0.4484, 0.816, 0.4627], ["Ga", 0.1784, 0.2535, 0.4001], ["Ga", 0.2719, 0.9561, 0.5852], ["Ga", 0.9065, 0.4554, 0.5858], ["O", 0.3967, 0.1538, 0.5879], ["O", 0.4411, 0.0921, 0.4205], ["O", 0.6046, 0.1348, 0.5189], ["Ga", 0.0073, 0.6234, 0.8306], ["Ga", 0.5875, 0.2244, 0.5808], ["Ga", 0.5805, 0.792, 0.7434], ["O", 0.0545, 0.273, 0.4422], ["Ga", 0.6482, 0.5128, 0.62], ["O", 0.6374, 0.856, 0.372], ["O", 0.9649, 0.6805, 0.2551], ["Ga", 0.4164, 0.9915, 0.831], ["N", 0.46, 0.6673, 0.7988], ["O", 0.4532, 0.5558, 0.4679], ["Ga", 0.8908, 0.7843, 0.2821], ["N", 0.8867, 0.6287, 0.468], ["O", 0.9979, 0.626, 0.7537], ["Ga", 0.7674, 0.115, 0.5248], ["O", 0.6753, 0.0664, 0.2417], ["Ga", 0.8154, 0.5777, 0.7341], ["O", 0.6144, 0.2577, 0.896], ["O", 0.957, 0.1779, 0.6429], ["O", 0.1288, 0.5441, 0.8212], ["O", 0.2731, 0.6826, 0.7055], ["Ga", 0.1713, 0.1976, 0.7982], ["Ga", 0.5213, 0.4494, 0.4176], ["O", 0.0879, 0.2731, 0.7536], ["O", 0.1735, 0.2839, 0.3271], ["Ga", 0.1237, 0.286, 0.6796], ["N", 0.856, 0.2507, 0.8407], ["Ga", 0.027, 0.0681, 0.6007], ["Ga", 0.4458, 0.8377, 0.5434], ["O", 0.8297, 0.8568, 0.471], ["Ga", 0.9805, 0.7716, 0.6154], ["Ga", 0.3846, 0.4949, 0.8465], ["Ga", 0.0747, 0.382, 0.5017], ["O", 0.9288, 0.0733, 0.5383], ["O", 0.4072, 0.6259, 0.9029], ["O", 0.3205, 0.2178, 0.7577], ["Ga", 0.3829, 0.5105, 0.537], ["Ga", 0.3617, 0.6269, 0.6506], ["O", 0.2194, 0.057, 0.3345], ["O", 0.4126, 0.9097, 0.6122], ["O", 0.707, 0.9427, 0.8215], ["O", 0.1289, 0.9212, 0.7557], ["N", 0.1824, 0.1552, 0.6526], ["O", 0.8261, 0.507, 0.8589], ["Ga", 0.3606, 0.2954, 0.626], ["O", 0.4755, 0.8088, 0.2735], ["Ga", 0.8498, 0.1978, 0.2697], ["O", 0.3701, 0.5131, 0.253], ["Ga", 0.7173, 0.0909, 0.7815], ["O", 0.8272, 0.2373, 0.7391], ["Ga", 0.7477, 0.0459, 0.3802], ["O", 0.3853, 0.6608, 0.5757], ["O", 0.1498, 0.5562, 0.2948], ["O", 0.5766, 0.1405, 0.8008], ["Ga", 0.2287, 0.0548, 0.7033], ["N", 0.0315, 0.2541, 0.2403], ["N", 0.7188, 0.4168, 0.5764], ["O", 0.289, 0.4403, 0.6624], ["O", 0.2919, 0.8314, 0.7914], ["O", 0.7885, 0.6822, 0.7892], ["Ga", 0.5969, 0.227, 0.4567], ["N", 0.5128, 0.437, 0.8602], ["Ga", 0.0488, 0.1148, 0.2909], ["O", 0.7041, 0.7162, 0.2709], ["O", 0.4708, 0.4434, 0.5817], ["Ga", 0.5783, 0.7271, 0.3109], ["Ga", 0.3554, 0.8966, 0.4275], ["Ga", 0.8443, 0.2483, 0.667], ["O", 0.0212, 0.0233, 0.8264], ["Ga", 0.2935, 0.6653, 0.7809], ["O", 0.6849, 0.3973, 0.7638], ["Ga", 0.5123, 0.7111, 0.4214], ["Ga", 0.5088, 0.2713, 0.7345], ["Ga", 0.0884, 0.7195, 0.4984], ["N", 0.3155, 0.0701, 0.8628], ["O", 0.202, 0.3726, 0.544], ["O", 0.8643, 0.8866, 0.6136], ["O", 0.7802, 0.8813, 0.7344], ["Ga", 0.5643, 0.7879, 0.8632], ["O", 0.9, 0.5188, 0.3602], ["Ga", 0.7011, 0.5825, 0.853], ["O", 0.7162, 0.7547, 0.8752], ["O", 0.5553, 0.713, 0.6737], ["Ga", 0.8236, 0.7246, 0.421], ["O", 0.7725, 0.3093, 0.4241], ["O", 0.0105, 0.6499, 0.5703], ["Ga", 0.1384, 0.9416, 0.8338], ["O", 0.1619, 0.8299, 0.431], ["O", 0.6653, 0.1589, 0.6345], ["Ga", 0.0365, 0.3488, 0.811], ["O", 0.6526, 0.1227, 0.3456], ["O", 0.4098, 0.6199, 0.3567], ["Ga", 0.9723, 0.5463, 0.291], ["Ga", 0.1629, 0.7778, 0.724], ["O", 0.3563, 0.8649, 0.3523], ["Ga", 0.4418, 0.2523, 0.8771], ["O", 0.0915, 0.9353, 0.5698], ["O", 0.0554, 0.7775, 0.8689], ["O", 0.8318, 0.3529, 0.2812], ["Ga", 0.7289, 0.3219, 0.8291], ["Ga", 0.3195, 0.7002, 0.3196], ["Ga", 0.7547, 0.7862, 0.671], ["O", 0.5741, 0.9535, 0.7296], ["O", 0.441, 0.1038, 0.2842], ["Ga", 0.9489, 0.0587, 0.464], ["O", 0.6416, 0.6293, 0.3959], ["Ga", 0.9194, 0.4942, 0.4321], ["Ga", 0.5147, 0.0099, 0.6705], ["O", 0.356, 0.2923, 0.4052], ["O", 0.7051, 0.6578, 0.5568], ["O", 0.7878, 0.0739, 0.4518], ["O", 0.649, 0.9229, 0.5499], ["O", 0.9311, 0.8108, 0.3604], ["Ga", 0.7664, 0.8455, 0.5426], ["O", 0.4171, 0.089, 0.703], ["Ga", 0.7322, 0.53, 0.5153], ["O", 0.5865, 0.3865, 0.4747], ["Ga", 0.7333, 0.3294, 0.3479], ["O", 0.481, 0.9032, 0.8824], ["O", 0.2008, 0.3417, 0.8467], ["O", 0.8882, 0.1087, 0.3284], ["N", 0.8089, 0.6472, 0.6643], ["O", 0.0871, 0.0628, 0.4234], ["Ga", 0.8353, 0.8726, 0.8088], ["O", 0.576, 0.3436, 0.358], ["Ga", 0.5177, 0.9887, 0.2984], ["Ga", 0.1106, 0.9298, 0.3849], ["O", 0.9001, 0.3138, 0.5371], ["O", 0.9547, 0.4342, 0.6526], ["H", 0.3409, 0.0486, 0.2764], ["H", 0.673, 0.9895, 0.2216], ["H", 0.3871, 0.5493, 0.2164], ["H", 0.0359, 0.2424, 0.1997], ["H", 0.3299, 0.6431, 0.9087], ["H", 0.5219, 0.9636, 0.9137], ["H", 0.8536, 0.2251, 0.8806], ["H", 0.6632, 0.3299, 0.9233]]}, "structure_after_r2scan": {"lattice_angstrom": [[10.97, 0.0, 0.0], [-5.485, 9.5, 0.0], [0.0, 0.0, 24.631]], "sites_fractional": [["W", 0.1923, 0.5937, 0.0662], ["S", 0.8587, 0.2605, 0.002], ["S", 0.8597, 0.2594, 0.1291], ["W", 0.3584, 0.927, 0.0671], ["S", 0.0261, 0.5942, 0.0026], ["S", 0.0266, 0.5936, 0.1306], ["W", 0.1933, 0.0933, 0.0652], ["S", 0.8604, 0.7592, 0.0024], ["S", 0.861, 0.7625, 0.1308], ["W", 0.361, 0.4276, 0.0654], ["S", 0.0264, 0.0929, 0.0011], ["S", 0.0264, 0.0923, 0.1283], ["W", 0.5258, 0.7595, 0.0662], ["S", 0.1937, 0.428, 0.0018], ["S", 0.1936, 0.4267, 0.1286], ["W", 0.5265, 0.2603, 0.0664], ["S", 0.1924, 0.9254, 0.0023], ["S", 0.1923, 0.9283, 0.1306], ["W", 0.6946, 0.5953, 0.0674], ["S", 0.3613, 0.2606, 0.0015], ["S", 0.3591, 0.2603, 0.1294], ["W", 0.8599, 0.9261, 0.0653], ["S", 0.53, 0.5947, 0.0031], ["S", 0.5259, 0.5936, 0.1302], ["W", 0.6923, 0.0931, 0.066], ["S", 0.3586, 0.7615, 0.0037], ["S", 0.359, 0.7596, 0.1305], ["W", 0.8606, 0.4275, 0.0666], ["S", 0.5244, 0.0917, 0.0031], ["S", 0.5266, 0.0941, 0.1303], ["W", 0.0263, 0.7605, 0.0668], ["S", 0.6947, 0.4297, 0.0041], ["S", 0.6935, 0.4268, 0.1307], ["W", 0.0263, 0.2598, 0.0649], ["S", 0.6916, 0.9259, 0.0019], ["S", 0.6937, 0.9262, 0.1291], ["O", 0.2683, 0.8566, 0.5257], ["O", 0.1492, 0.8672, 0.6577], ["O", 0.9898, 0.9633, 0.2534], ["Ga", 0.1832, 0.4143, 0.2735], ["Ga", 0.3977, 0.1839, 0.3553], ["O", 0.5182, 0.3783, 0.6715], ["O", 0.0779, 0.5531, 0.4717], ["O", 0.441, 0.824, 0.4629], ["Ga", 0.1747, 0.2624, 0.401], ["Ga", 0.2648, 0.9633, 0.5854], ["Ga", 0.8998, 0.4628, 0.5852], ["O", 0.3901, 0.1609, 0.5878], ["O", 0.4356, 0.099, 0.4187], ["O", 0.5976, 0.1418, 0.518], ["Ga", 0.0028, 0.6328, 0.8304], ["Ga", 0.5807, 0.2313, 0.58], ["Ga", 0.5756, 0.8002, 0.7438], ["O", 0.0496, 0.2801, 0.4428], ["Ga", 0.6433, 0.5204, 0.6197], ["O", 0.6317, 0.8615, 0.373], ["O", 0.958, 0.6818, 0.254], ["Ga", 0.4116, 0.9985, 0.8312], ["N", 0.4556, 0.6765, 0.7999], ["O", 0.4536, 0.5663, 0.4687], ["Ga", 0.8854, 0.7871, 0.2815], ["N", 0.8813, 0.6358, 0.4672], ["O", 0.9942, 0.6351, 0.7535], ["Ga", 0.7603, 0.1214, 0.5244], ["O", 0.6748, 0.0661, 0.2412], ["Ga", 0.8115, 0.5862, 0.7339], ["O", 0.6097, 0.2628, 0.8959], ["O", 0.9522, 0.187, 0.6423], ["O", 0.1246, 0.5539, 0.8221], ["O", 0.2689, 0.6916, 0.7058], ["Ga", 0.167, 0.2078, 0.7975], ["Ga", 0.5179, 0.4569, 0.4165], ["O", 0.0832, 0.2837, 0.7534], ["O", 0.1684, 0.292, 0.3283], ["Ga", 0.1184, 0.295, 0.6793], ["N", 0.8521, 0.2588, 0.84], ["Ga", 0.0207, 0.0757, 0.6008], ["Ga", 0.4392, 0.8461, 0.5435], ["O", 0.8237, 0.8634, 0.4702], ["Ga", 0.9739, 0.7785, 0.6152], ["Ga", 0.3832, 0.5049, 0.847], ["Ga", 0.0684, 0.3895, 0.5019], ["O", 0.9225, 0.0792, 0.538], ["O", 0.4096, 0.6341, 0.9051], ["O", 0.3162, 0.2272, 0.7575], ["Ga", 0.3787, 0.5196, 0.5372], ["Ga", 0.3565, 0.6356, 0.6506], ["O", 0.2115, 0.0666, 0.333], ["O", 0.4075, 0.9181, 0.6121], ["O", 0.7019, 0.9507, 0.8211], ["O", 0.1259, 0.9302, 0.7556], ["N", 0.1768, 0.1638, 0.6527], ["O", 0.8222, 0.515, 0.859], ["Ga", 0.3553, 0.3032, 0.6259], ["O", 0.4726, 0.8119, 0.2742], ["Ga", 0.8491, 0.1984, 0.2697], ["O", 0.367, 0.5141, 0.2543], ["Ga", 0.7121, 0.099, 0.781], ["O", 0.8194, 0.2442, 0.738], ["Ga", 0.7444, 0.0513, 0.3799], ["O", 0.3803, 0.6696, 0.5758], ["O", 0.1462, 0.5606, 0.2932], ["O", 0.5715, 0.1484, 0.801], ["Ga", 0.2246, 0.064, 0.7031], ["N", 0.0306, 0.2543, 0.2401], ["N", 0.7123, 0.4238, 0.5759], ["O", 0.2836, 0.4494, 0.6626], ["O", 0.2883, 0.8399, 0.7914], ["O", 0.7863, 0.6911, 0.7892], ["Ga", 0.5911, 0.2337, 0.4555], ["N", 0.5102, 0.4452, 0.8604], ["Ga", 0.0504, 0.1173, 0.2929], ["O", 0.6983, 0.7197, 0.2714], ["O", 0.4656, 0.4521, 0.5818], ["Ga", 0.574, 0.7286, 0.3134], ["Ga", 0.3503, 0.9039, 0.4259], ["Ga", 0.8387, 0.2566, 0.6662], ["O", 0.0169, 0.0331, 0.825], ["Ga", 0.2887, 0.6735, 0.7812], ["O", 0.6806, 0.4061, 0.7636], ["Ga", 0.5061, 0.7195, 0.4225], ["Ga", 0.5046, 0.2795, 0.7343], ["Ga", 0.0818, 0.7265, 0.4978], ["N", 0.3109, 0.0776, 0.8631], ["O", 0.1975, 0.3816, 0.5435], ["O", 0.8572, 0.8953, 0.614], ["O", 0.7754, 0.8882, 0.7343], ["Ga", 0.5619, 0.7971, 0.8639], ["O", 0.8952, 0.524, 0.359], ["Ga", 0.6984, 0.5912, 0.8529], ["O", 0.7139, 0.7637, 0.8752], ["O", 0.5491, 0.7195, 0.6743], ["Ga", 0.8182, 0.7316, 0.4202], ["O", 0.7671, 0.3159, 0.4234], ["O", 0.0026, 0.6569, 0.5698], ["Ga", 0.134, 0.9513, 0.8335], ["O", 0.1577, 0.8382, 0.4304], ["O", 0.6594, 0.1667, 0.6337], ["Ga", 0.0341, 0.3591, 0.8118], ["O", 0.649, 0.1269, 0.3448], ["O", 0.403, 0.6252, 0.3583], ["Ga", 0.9679, 0.5486, 0.2901], ["Ga", 0.1595, 0.7868, 0.7239], ["O", 0.3502, 0.8698, 0.3512], ["Ga", 0.4392, 0.2599, 0.8762], ["O", 0.0846, 0.9435, 0.5702], ["O", 0.0491, 0.787, 0.8684], ["O", 0.8309, 0.3543, 0.2807], ["Ga", 0.725, 0.3301, 0.8289], ["Ga", 0.3148, 0.7045, 0.3192], ["Ga", 0.7478, 0.7928, 0.6709], ["O", 0.5686, 0.9609, 0.7294], ["O", 0.4362, 0.1064, 0.2838], ["Ga", 0.9437, 0.0654, 0.4638], ["O", 0.6374, 0.6351, 0.3936], ["Ga", 0.9135, 0.5013, 0.4312], ["Ga", 0.5101, 0.0181, 0.6705], ["O", 0.3524, 0.3004, 0.4045], ["O", 0.7019, 0.6661, 0.5563], ["O", 0.7831, 0.0819, 0.4516], ["O", 0.6424, 0.9296, 0.5494], ["O", 0.9271, 0.8177, 0.3597], ["Ga", 0.7616, 0.8536, 0.5423], ["O", 0.4124, 0.0968, 0.7031], ["Ga", 0.7268, 0.5374, 0.5147], ["O", 0.5825, 0.3939, 0.4737], ["Ga", 0.7292, 0.333, 0.3469], ["O", 0.4777, 0.9115, 0.8828], ["O", 0.1989, 0.3521, 0.8465], ["O", 0.8861, 0.1108, 0.329], ["N", 0.8037, 0.6551, 0.6641], ["O", 0.083, 0.0706, 0.4233], ["Ga", 0.8307, 0.8812, 0.8087], ["O", 0.5721, 0.3487, 0.3562], ["Ga", 0.5143, 0.9921, 0.2981], ["Ga", 0.1058, 0.9377, 0.3845], ["O", 0.8936, 0.32, 0.5371], ["O", 0.9484, 0.4429, 0.6523], ["H", 0.3377, 0.052, 0.2735], ["H", 0.6726, 0.9845, 0.2252], ["H", 0.3878, 0.5561, 0.2188], ["H", 0.0334, 0.2403, 0.1998], ["H", 0.332, 0.6509, 0.9109], ["H", 0.5175, 0.9731, 0.914], ["H", 0.85, 0.2342, 0.88], ["H", 0.6585, 0.334, 0.9237]]}, "definitions": "The barrier for holes is the channel's valence edge less the insulator's, and that for electrons is the insulator's conduction edge less the channel's. By our own rule, the glass's valence edge passes over one filled level for every 20 anions, which in oxides usually puts it 0.2 to 0.7 eV under the highest, and with nitrogen can put it further. Its conduction edge passes over up to as many empty levels that are spread over fewer than ten atoms.", "run_times": ["r²SCAN and HSE06 on the channel in our DFT code, 2 runs (3 to 12 atoms): 22 to 28 s each on 16 vCPUs (AMD EPYC, Intel Xeon).", "melt, quench and vibrations of the glass with PET-MAD, 6 runs (124 atoms): 2,705 to 3,780 s each on 4 vCPUs (AMD EPYC).", "r²SCAN relaxation of the glass in our DFT code, 6 runs (124 atoms): 162 to 2,187 s each on 16 vCPUs (AMD EPYC, Intel Xeon).", "levels of the glass in our DFT code, once with HSE06 and twice with dielectric-dependent PBE0, 6 runs (124 atoms): 413 to 1,172 s each on 16 vCPUs (AMD EPYC, Intel Xeon).", "melt and quench of the film with PET-MAD, 16 runs (150 atoms): 1,989 to 5,674 s each on 4 vCPUs (AMD EPYC).", "relaxation of the sheet on the film with PET-MAD and D3, 16 runs (186 atoms): 515 to 1,269 s each on 4 vCPUs (AMD EPYC).", "r²SCAN+rVV10 relaxation of the stack in our DFT code, 16 runs (186 atoms): 65 to 136 s each on 16 vCPUs (AMD EPYC, Intel Xeon)."]}